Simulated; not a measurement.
{"formula": "OsSi", "space_group": "P2_13", "property": "elastic stiffness", "method": {"name": "r²SCAN, from the stresses under strains of about 1% with the atoms relaxed, at 0 K", "program": "dft", "known_error": "In our tests of r²SCAN on semiconductors and insulators without moments, the bulk modulus was typically 6% from the measured one (167 crystals), and the shear modulus 4%, mostly too high (57)."}, "notes": ["The constants are the independent ones, in Voigt's notation.", "The first three moduli are a polycrystal's, as Hill's means of Reuss's and Voigt's bounds, and they give the sound speeds and the Debye temperature. The hydrostatic bulk modulus is a single crystal's, in the limit of zero pressure. The minimum conductivity is Cahill's estimate of what vibrations alone would carry in the same solid fully disordered, at high temperature, and isn't the crystal's.", "An elastically stable crystal can still have unstable vibrations.", "The values leave out spin–orbit coupling.", "The remaining notes are on the crystal's structure and ground state.", "In an intermetallic compound, boride, carbide or silicide of a transition metal, the gap in r²SCAN can be too wide as well as too narrow.", "With spin–orbit coupling a gap in r²SCAN is usually too narrow, so it needn't be nearer the real one than the gap without."], "caution": "Some of these results are doubtful; see the notes after them.", "values": {"bulk_modulus_GPa": 224, "shear_modulus_GPa": 88.1, "young_modulus_GPa": 234, "poisson_ratio": 0.33, "elastically_stable": true, "elastic_constants_GPa": {"C11": 268, "C12": 202, "C44": 166}, "density_g_per_cm3": 13.5, "hydrostatic_bulk_modulus_GPa": 224, "bulk_modulus_bounds_GPa": [224, 224], "shear_modulus_bounds_GPa": [63.6, 113], "universal_anisotropy_index": 3.9, "bulk_over_shear_modulus": 2.54, "young_moduli_along_x_y_z_GPa": [94.6, 94.6, 94.6], "linear_compressibilities_along_x_y_z_per_TPa": [1.49, 1.49, 1.49], "longitudinal_sound_speed_km_per_s": 5.04, "transverse_sound_speed_km_per_s": 2.56, "mean_sound_speed_km_per_s": 2.87, "debye_temperature_K": 359, "minimum_lattice_thermal_conductivity_W_per_m_K": 1.0}, "measured": ["Measured: density 13.704 g/cm³ (X-ray).", "Measured: density 13.71 g/cm³ (FeSi type)."], "structure": {"cell": {"a": 4.758}, "sites": [["Os", "4a", 0.1264, 0.1264, 0.1264], ["Si", "4a", 0.4145, 0.4145, 0.4145]], "relaxed_in": "r²SCAN", "starting_structure": "a measured one from the Crystallography Open Database"}, "ground_state": {"method": "r²SCAN", "program": "dft", "energy_above_hull_meV_per_atom": 0, "magnetic_order": "none"}, "notes_on_the_results": {"notes": ["The crystal is so anisotropic that its polycrystal's shear modulus, and what follows from that, is only a rough guide."]}, "run_times": {"this_property": ["r²SCAN relaxation in a fixed cell for the elastic constants, 3 runs (8 atoms, 432 k-points): from 5 s (1 step) to 44 s (4 steps) on 4 vCPUs, summing to 82 s."]}}